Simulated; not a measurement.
{"formula": "RbKRuBr6", "space_group": "C2", "property": "relaxed structure and formation energy", "method": {"name": "r²SCAN+rVV10", "program": "dft"}, "notes": ["The hull is built from a list of measured and predicted phases of these elements, in the same method. Most of those were relaxed by a learned potential and then loosely by DFT, which in a few left the potential's cell as it was.", "In our tests the cohesive energies of 22 transition metals missed by 0.4 eV per atom on average, and a compound carries its elements' errors in proportion.", "A label such as Br1 counts that element's sites, in the structure's order.", "The formation energy is relative to bcc Rb, bcc K, hcp Ru and solid Br₂.", "Our list of phases has no other structure of this formula, so none was compared.", "Its gap is called direct or indirect in the zone of the magnetic cell, which is twice as large as the crystal's primitive cell and folds its bands.", "Without a U, the gap in r²SCAN+rVV10 of a compound with moments on an open d shell can be several times too narrow.", "The calculation leaves out spin–orbit coupling, which is strong on Ru, and can change or remove the moments, and with them the order and any gap.", "r²SCAN+rVV10 can choose the wrong magnetic order, or give one to a crystal that really has none."], "caution": "Some of these results are doubtful; see the notes after them.", "structure": {"cell": {"a": 8.373, "b": 10.988, "c": 7.317, "beta": 100.94}, "sites": [["Rb", "2a", 0, 0, 0], ["K", "2b", 0, 0.6805, 0.5], ["Ru", "2b", 0, 0.2637, 0.5], ["Br", "4c", 0.1616, 0.2649, 0.2438], ["Br", "4c", 0.179, 0.4224, 0.6737], ["Br", "4c", 0.1828, 0.1055, 0.6713]], "relaxed_in": "r²SCAN+rVV10", "before_relaxation": {"source": "a calculated one from the Alexandria database", "space_group": "P312", "cell": {"a": 7.85, "c": 6.774}, "sites": [["Rb", "1a", 0, 0, 0], ["K", "1d", "1/3", "2/3", 0.5], ["Ru", "1f", "2/3", "1/3", 0.5], ["Br", "6l", 0.4081, 0.0718, 0.7168]]}}, "values": {"formation_energy_eV_per_atom": -1.033, "energy_above_hull_meV_per_atom": 112, "cohesive_energy_eV_per_atom": 2.96, "band_gap_eV": 0.56, "gap_is_direct": true, "least_direct_gap_eV": 0.56, "density_g_per_cm3": 3.54, "volume_Å3_per_atom": 36.72, "magnetic_order": "antiferromagnetic", "kind_of_order_is_decided_in_this_method": true, "net_moment_μB_per_formula_unit": 0.0, "dimensions_of_bonding": 3, "is_polar": true, "nearest_neighbours_Å": {"Ru–Br": 2.49, "K–Br": 3.22, "Rb–Br": 3.3}, "neighbours": {"Rb": "6 Br (2 at 3.30, 2 at 3.35 and 2 at 3.55 Å)", "K": "6 Br (2 at 3.22, 2 at 3.25 and 2 at 3.34 Å)", "Ru": "6 Br (4 at 2.49 and 2 at 2.51 Å) [RuBr₆ octahedron]", "Br1": "1 Ru at 2.51 Å, 1 K at 3.22 Å and 1 Rb at 3.55 Å", "Br2": "1 Ru at 2.49 Å, 1 K at 3.34 Å and 1 Rb at 3.35 Å", "Br3": "1 Ru at 2.49 Å, 1 K at 3.25 Å and 1 Rb at 3.30 Å"}, "lowest_mixture_of_other_formulas": [{"formula": "K2RuBr6", "space_group": "I4/mmm", "share_of_atoms": 0.5, "formation_energy_eV_per_atom": -1.124, "structure_is_by_analogy": true}, {"formula": "Rb2RuBr6", "space_group": "I4/mmm", "share_of_atoms": 0.5, "formation_energy_eV_per_atom": -1.167, "structure_is_from": "Alexandria"}], "energy_above_that_mixture_meV_per_atom": 112}, "notes_on_the_results": {"notes": ["DFT reaches this structure both by itself and after a learned potential has taken the relaxation's first steps. No distortion of lower symmetry was looked for, except any that an order of spins or orbitals brings, so the crystal may be unstable against one.", "The crystal's relaxation began in space group P312 with 9 atoms in the primitive cell, and didn't keep that symmetry."], "on_the_method": {"known_error": "On compounds with a large volume per atom in our tests, it missed measured formation enthalpies by 0.06 eV per atom and volumes by 1.7% on average. Its competing phases and elements may have used any of our builds. Put on one zero, their energies agreed within 0.13 meV per atom in nine of ten, but about one magnetic run in fifty ended in another state."}}, "run_times": {"relaxation_and_ground_state": ["The learned potential PET-MAD, first guess at the structure, which DFT may not use (9 atoms): 14 s on 4 vCPUs (AMD EPYC).", "r²SCAN+rVV10 single point, 8 runs (9 atoms, spin-polarised): from 28 s (4×4×4 k-mesh, light settings) to 90 s (36 k-points) on 4 vCPUs (Intel Xeon), summing to 7.0 min.", "r²SCAN+rVV10 single point, 3 runs (18 atoms, spin-polarised, light settings): from 15 s (32 k-points) to 23 s (48 k-points) on 16 vCPUs (Intel Xeon), summing to 55 s.", "r²SCAN+rVV10 relaxation, 3 runs (9 atoms, spin-polarised): from 38 s (324 k-points, 2 steps) to 3.1 min (150 k-points, 11 steps) on 16 vCPUs, summing to 5.2 min.", "r²SCAN+rVV10 single point (9 atoms, 80 k-points, light settings): 14 s on 4 vCPUs (Intel Xeon).", "r²SCAN+rVV10 single point, 10 runs (spin-polarised): from 9 s (18 atoms, 48 k-points, light settings) to 50 s (18 atoms, 32 k-points, light settings) on 16 vCPUs, summing to 3.8 min.", "r²SCAN+rVV10 relaxation, 8 runs (spin-polarised): from 15 s (18 atoms, 75 k-points, 2 steps) to 2.3 min (9 atoms, 64 k-points, 16 steps) on 16 vCPUs, summing to 7.2 min.", "r²SCAN+rVV10 single point with band energies, 2 runs (18 atoms, 75 k-points, spin-polarised): 41 s (bands at 89 k-points) and 49 s (bands at 44 k-points) on 16 vCPUs.", "Together these used 5.5 vCPU-hours."]}}